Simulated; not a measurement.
{"formula": "Li2TaO3", "space_group": "Fddd", "property": "spin–orbit splittings at the band edges", "method": {"name": "r²SCAN with spin–orbit coupling", "program": "dft", "known_error": "In our tests on 11 semiconductors with no atom heavier than tellurium, r²SCAN's split-off energies were typically 5% under the measured ones (in Carrier and Wei, arXiv:cond-mat/0403409), while its gaps are usually too narrow, and its spin splittings have had only one test against measurement (Sakano et al., arXiv:1205.3005)."}, "notes": ["The bands, and so the gap, were made self-consistent with spin–orbit coupling, with no atom moved.", "The crystal has an inversion, which with time reversal keeps every level twofold, so no band's spins are split.", "Coordinates of k are in the reciprocal axes of the conventional cell."], "values": {"r²SCAN_gap_without_the_coupling_eV": 0.75, "r²SCAN_gap_with_the_coupling_eV": 0.74, "valence_top_at": "near k = (0.42, 0, 0)", "conduction_bottom_at": "near k = (0, 0.92, 0)", "valence_spin_splitting_meV": 0, "valence_spin_splitting_coefficient_α_eV_Å": 0, "conduction_spin_splitting_meV": 0, "conduction_spin_splitting_coefficient_α_eV_Å": 0}, "structure": {"origin_choice": 2, "cell": {"a": 6.141, "b": 8.515, "c": 17.503}, "sites": [["Li", "16g", 0.125, 0.125, 0.0472], ["Li", "16g", 0.125, 0.125, 0.3699], ["Ta", "16g", 0.125, 0.125, 0.5498], ["O", "16e", 0.3645, 0.125, 0.125], ["O", "32h", 0.1239, 0.3551, 0.7125]], "relaxed_in": "r²SCAN", "starting_structure": "a calculated one from the Alexandria database"}, "ground_state": {"method": "r²SCAN", "program": "dft", "energy_above_hull_meV_per_atom": 103, "magnetic_order": "none"}, "notes_on_the_results": {"notes": ["Without the coupling, neither edge is a threefold level that lies clear of the other bands, so no split-off energy is given.", "The remaining notes are on the crystal's structure and ground state.", "At its size, the gap in r²SCAN is typically 20 to 40% too narrow, by our tests, and can be under half the real one."]}, "run_times": {"this_property": ["r²SCAN+SOC single point with band energies (24 atoms, 75 k-points, with a search for the band edges over many further k-points): 16 s on 16 vCPUs (AMD EPYC)."]}}